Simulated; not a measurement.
{"formula": "InN", "space_group": "P6_3mc", "property": "a dopant's or impurity's charge states, levels and formation energy", "of": {"defect": "interstitial Co"}, "series": ["Guests between the atoms in InN (P6_3mc)", "Co between the atoms in different crystals"], "results": {"r²SCAN": {"method": {"name": "r²SCAN supercell at one k-point, searched from several starting structures in PBEsol, corrected for its size, and set against HSE06's band edges, with the energies of the states that are stable or nearly so from a larger supercell of 140 atoms at four k-points", "program": "VASP 6.6.1 for the supercells and the alignment of the band edges, and our DFT code for the host's permittivities, gap in HSE06 and competing phases, with our own scripts for the search, the relaxations and the size correction", "known_error": "As it's run here, against 10 measured levels of interstitials (all in Si or Ge), this method was 0.08 eV off on average, or 7% of the gap (18% at worst), where guessing mid-gap is 27% off. Any that it didn't find in the gap (2) count as at its edge. That passed our mark. For impurities of all sorts it missed our pass mark in Ge, since it lacked over a fifth of the levels and it often mistook the change from one guest to another: 29 levels were 24% of the gap off on average, and mostly too high. The tests of the method as it's run here weren't blind: the calculation, and our rules for which values count, were refined after results on those cases had been seen, though nothing was fitted to them. Formation energies were checked only for 8 interstitial 3d metals in Si, and were 0.43 eV (16%) from measured ones on average, and mostly too low.", "formation_energies": "They are VASP's, all lowered by 0.09 eV, which is our DFT code's difference from it on single points at a charge of +2, each with its own elements. That is because VASP's PAW files here are lighter."}, "values": {"host_band_gap_in_HSE06_eV": 0.68, "stable_charges": [3, 2, 1], "further_charges_may_be_stable": true, "transition_levels": [{"charges": "+3/+2", "above_valence_band_eV": 0.06, "below_conduction_band_eV": 0.62}, {"charges": "+2/+1", "above_valence_band_eV": null, "below_conduction_band_eV": null}], "formation_energy_with_fermi_level_at_valence_band_top_eV": {"+3": 0.35, "+2": 0.41, "+1": null}, "formation_energy_with_fermi_level_in_mid_gap_eV": 1.08, "growth_for_these_energies": {"chemical_potentials_from_elements_at_0_K_eV": {"Co": -0.07}, "in_equilibrium_with": ["elemental In", "solid CoIn₃ from the Materials Project"]}, "unpaired_electrons": {"+3": 4, "+2": 3}}, "bader_charges": {"method": "Bader's partition of r²SCAN's density in our DFT code, on VASP's structures and spins, in units of e. They are usually much smaller than formal charges.", "by_the_cell's_charge": {"+3": {"guest": 1.0, "nearest_neighbours": [{"element": "N", "count": 3, "mean_charge": -1.44, "in_the_perfect_crystal": -1.56}]}, "+2": {"guest": 0.8, "nearest_neighbours": [{"element": "N", "count": 3, "mean_charge": -1.5, "in_the_perfect_crystal": -1.56}]}}}, "second_code": {"method": "Our DFT code repeated the stable states in r²SCAN as single points on VASP's structures and spins, with its own PAW files and its own energies of the elements. It then searched each for a lower electronic state, with the spin free and the atoms held. The structures, the band edges, any change in a larger supercell and any hydrogen-like estimate are taken from the first calculation, so those aren't checked.", "levels_above_valence_band": {"(+3/+2)": {"VASP_eV": 0.06, "dft_eV": 0.08, "difference_as_percent_of_the_gap": 3.4}}, "formation_energy_from_the_elements_in_mid_gap": {"VASP_eV": 1.1, "dft_eV": 1.01, "difference_as_percent": -8.5}, "search_by_charge": {"+3": "It found no state more than 0.05 eV lower.", "+2": "It found no state more than 0.05 eV lower."}}}, "HSE06": {"method": {"name": "HSE06 supercell at one k-point, with the atoms relaxed from where r²SCAN left them after a search in PBEsol, and also from where the other hybrid did, and corrected for its size, with r²SCAN's changes of energy in a larger supercell of 140 atoms at four k-points", "program": "Our DFT code, after the semilocal runs in VASP 6.6.1, with our own scripts for the search, the relaxations and the size correction", "known_error": "As it's run here, against 9 measured levels of interstitials (all in Si or Ge), this method was 0.13 eV off on average, or 12% of the gap (28% at worst), where guessing mid-gap is 26% off. Any that it didn't find in the gap (2) count as at its edge. That missed our pass mark, since it lacked over a fifth of the levels. It gave no value for 1 more. For impurities of all sorts it missed our pass mark in Ge, since it lacked over a fifth of the levels and it often mistook the change from one guest to another: 30 levels were 24% of the gap off on average, and mostly too high. The tests of the method as it's run here weren't blind: the calculation, and our rules for which values count, were refined after results on those cases had been seen, though nothing was fitted to them."}, "values": {"host_band_gap_eV": 0.68, "stable_charges": null, "transition_levels": [{"charges": "+2/+1", "above_valence_band_eV": null, "below_conduction_band_eV": null}, {"charges": "+1/0", "above_valence_band_eV": null, "below_conduction_band_eV": null}]}}, "DD-RSH-CAM": {"method": {"name": "DD-RSH-CAM supercell at one k-point, with the atoms relaxed from where r²SCAN left them after a search in PBEsol, and also from where the other hybrid did, and corrected for its size, with r²SCAN's changes of energy in a larger supercell of 140 atoms at four k-points", "program": "Our DFT code, after the semilocal runs in VASP 6.6.1, with our own scripts for the search, the relaxations and the size correction", "known_error": "As it's run here, against 9 measured levels of interstitials (all in Si or Ge), this method was 0.23 eV off on average, or 20% of the gap (54% at worst), and mostly too high, where guessing mid-gap is 26% off. Any that it didn't find in the gap (2) count as at its edge. That missed our pass mark, since it lacked over a fifth of the levels. It gave no value for 1 more. For impurities of all sorts it missed our pass mark in Ge, since it lacked over a fifth of the levels and it often mistook the change from one guest to another: 30 levels were 23% of the gap off on average, and mostly too high. The tests of the method as it's run here weren't blind: the calculation, and our rules for which values count, were refined after results on those cases had been seen, though nothing was fitted to them."}, "values": {"host_band_gap_eV": 0.68, "stable_charges": null, "transition_levels": [{"charges": "+2/+1", "above_valence_band_eV": null, "below_conduction_band_eV": null}, {"charges": "+1/0", "above_valence_band_eV": null, "below_conduction_band_eV": null}]}}}, "agreement": "This defect has settled charges or levels only in r²SCAN, so no other functional confirms them.", "formation_energy_from_the_elements_in_mid_gap": {"about": "The guest comes from its element at 0 K, and any atom that it replaces returns to its own, so no compound limits their chemical potentials. The Fermi level is in the middle of HSE06's gap, and each method has its own lowest charge there. The elements have r²SCAN's structures and magnetic orders in each method, but for weak moments and moves worth under 0.05 eV, and any change that r²SCAN found in a larger supercell is added in each. Unless it's noted otherwise, the r²SCAN and rev-vdW-DF2 values are VASP's, shifted by our DFT code's difference from it on single points in r²SCAN. The HSE06 value comes from the same code and supercells as its levels, with no dispersion forces. The rev-vdW-DF2 value comes from single points in VASP on r²SCAN's structures and spins, at each charge within 0.5 eV of the lowest in r²SCAN. HSE06's and rev-vdW-DF2's formation energies haven't been checked against measurements.", "r²SCAN": {"program": "VASP, shifted towards our DFT code", "charge": 2, "energy_eV": 1.01}, "HSE06": {"no_value": "It isn't settled in this method."}, "rev-vdW-DF2": {"program": "VASP, shifted towards our DFT code", "charge": 2, "energy_eV": 1.48}, "agreement": {"on_the_sign": "they agree", "spread_eV": 0.47, "spread_as_percent_of_the_mean_size": 38}}, "explaining_quantities": {"about": "These are for the first supercell, and the charges that came out stable, except those whose energy is only an estimate. Each functional relaxes from the last one's structure, and stops once it's predicted to gain under 8 meV more (16 in r²SCAN, after its first step), so distances may be a few hundredths of an Å off its own minimum, or still the last one's. One k-point can split bonds that should be equal, by as much as 6% for a soft centre in a narrow gap, and so a splitting of that size doesn't show a real distortion. A guest's move off its site may be false too. Orbitals are Kohn–Sham ones at the supercell's one k-point, which misses the band edges, and count from that functional's own valence-band top with no correction for the cell's charge, so they aren't transition levels. The nearest atoms needn't all be bonded.", "host_band_edges_on_r²SCAN's_structure_with_the_mean_potentials_aligned": {"r²SCAN": {"valence_band_top_eV": 0.0, "conduction_band_bottom_eV": 0.08}, "HSE06": {"valence_band_top_eV": -0.49, "conduction_band_bottom_eV": 0.19}}, "host_static_permittivity_in_HSE06_principal_values": [12.0, 12.0, 13.5], "r²SCAN": {"moments_and_shares": "within VASP's atomic spheres", "by_charge": {"+3": {"nearest_atoms_Å": {"N": [1.89, 1.91, 1.91], "In": [2.63]}, "largest_move_of_a_host_atom_Å": 0.33, "the_cell's_moment_μB": 4, "moment_on_the_guest_μB": 2.54, "highest_filled_orbital": {"eV": -0.2, "percent_on_the_guest": 1}, "lowest_empty_orbital": {"eV": 0.32, "percent_on_the_guest": 76}}, "+2": {"nearest_atoms_Å": {"N": [1.87, 1.95, 2.02], "In": [2.53]}, "largest_move_of_a_host_atom_Å": 0.32, "the_cell's_moment_μB": 3, "moment_on_the_guest_μB": 2.24, "highest_filled_orbital": {"eV": -0.03, "percent_on_the_guest": 69}, "lowest_empty_orbital": {"eV": 1.08, "percent_on_the_guest": 54}}}}, "HSE06": {"moments_and_shares": "Hirshfeld's and Voronoi's, in our DFT code", "by_charge": {"+2": {"is_settled": false, "nearest_atoms_Å": {"N": [1.88, 1.95, 2.02], "In": [2.53]}, "largest_move_of_a_host_atom_Å": 0.31, "the_cell's_moment_μB": 3, "moment_on_the_guest_μB": 2.38, "highest_filled_orbital": {"eV": -0.23, "percent_on_the_guest": 1}, "lowest_empty_orbital": {"eV": 1.83, "percent_on_the_guest": 5}}}}, "DD-RSH-CAM": {"moments_and_shares": "Hirshfeld's and Voronoi's, in our DFT code", "by_charge": {"+2": {"is_settled": false, "nearest_atoms_Å": {"N": [2.06, 2.08, 2.09], "In": [2.66]}, "largest_move_of_a_host_atom_Å": 0.21, "the_cell's_moment_μB": 3, "moment_on_the_guest_μB": 2.7, "highest_filled_orbital": {"eV": -0.27, "percent_on_the_guest": 0}, "lowest_empty_orbital": {"eV": 2.0, "percent_on_the_guest": 2}}}}}, "structure": {"host": {"relaxed_in": "r²SCAN", "relaxed_by": "our DFT code", "cell": {"a": 3.547, "c": 5.722}, "sites": [["In", "2b", "1/3", "2/3", 0], ["N", "2b", "1/3", "2/3", 0.3794]], "starting_structure": "a measured one from the Crystallography Open Database"}, "defect_in_r²SCAN": {"supercell_vectors_Å": [[10.642, 0.0, 0.0], [5.321, 9.217, 0.0], [0.0, 0.0, 11.444]], "the_16_nearest_atoms_from_the_guest_by_charge_Å": {"+3": [["N", -1.61, -0.92, 0.38], ["N", 1.63, -0.92, 0.39], ["N", 0.01, 1.87, 0.38], ["In", 0.02, -2.28, 1.31], ["In", -1.97, 1.16, 1.31], ["In", 1.98, 1.15, 1.3], ["In", -1.79, -1.03, -1.94], ["In", 1.82, -1.03, -1.93], ["In", 0.02, 2.1, -1.93], ["N", 0.02, -2.05, -2.47], ["N", -1.77, 1.05, -2.47], ["N", 1.8, 1.04, -2.47], ["N", 0.01, -2.05, 3.38], ["N", -1.78, 1.05, 3.38], ["N", 1.8, 1.05, 3.38], ["N", 0.01, -4.14, 0.37]], "+2": [["N", -1.57, -0.96, 0.33], ["N", 0.11, 1.92, 0.32], ["N", 1.76, -0.94, 0.32], ["In", -1.86, 1.17, 1.25], ["In", 0.14, -2.25, 1.23], ["In", 2.05, 1.11, 1.21], ["In", -1.68, -1.02, -1.98], ["In", 0.11, 2.09, -1.95], ["In", 1.9, -1.02, -1.92], ["N", -1.68, 1.05, -2.55], ["N", 0.11, -2.05, -2.54], ["N", 1.89, 1.04, -2.53], ["N", -1.69, 1.05, 3.33], ["N", 0.11, -2.06, 3.32], ["N", 1.89, 1.05, 3.3], ["N", -3.49, 2.08, 0.32]]}}}, "notes": {"on all the methods": ["Charges from +3 to −1 were calculated, in a supercell of 72 atoms whose images lie 10.6 Å apart. There, at one mean-value k-point, away from Γ, VASP relaxed 63 defect structures with PBEsol, and then, with r²SCAN, the best at each charge that the defect held. A relaxation stops, often at its first step in the second functional, once it is predicted to gain under 4 meV more in the first or 8 meV in the second (16 after its first step), and that gain is counted. One that runs out of steps may have up to 50 meV left. The size correction (after Kumagai and Oba) uses a static permittivity of 12.0 to 13.5 by axis, from our DFT code's perturbation theory with HSE06. That permittivity may not be converged. Of the structures in PBEsol, 36 began from random places, at charges of +3, +2 and +1, and four of these came to no usable end. Where PBEsol left other forms near the best there, the lowest few were relaxed in r²SCAN too. That stage found no clearly lower state that is counted.", "Only its likeliest places and some random ones were calculated, so a lower one may have been missed.", "A guest that takes a host atom's site, and leaves that atom between the others, can count as this defect too, but the search often misses such forms. The values aren't compared with those of the two as separate defects, which may cost less.", "Only the nearest neighbours are listed, so longer bonds may be left out.", "Every value leaves out spin–orbit coupling.", "The host was relaxed with its symmetry kept. On a coarser k-mesh that both codes took, VASP's gap with the supercell's PAW files differs from our DFT code's in HSE06 by −0.010 eV (−1.4%), and in DD-RSH-CAM by +0.002 eV (+0.3%).", "DD-RSH-CAM's share of exact exchange comes from the electronic permittivity in HSE06, since r²SCAN nearly closes the gap, and wasn't made self-consistent. Fitted to the screening in the random-phase approximation on r²SCAN's bands, its inverse range is 1.35 Å⁻¹.", "The search can still miss a lower structure. In 91 settled defects of a random sample, twelve further random starting structures at each charge that they held lowered the least energy at some Fermi level by over 0.1 eV in 11, in r²SCAN's first supercell. The median of those falls was 0.4 eV (17% of the gap), and the largest 1.9 eV. Counting unstable charges too, 27 of 424 states fell by over 0.1 eV. This record's values include no such further random structures.", "To scale any error here, 0.1 eV is 15% of this crystal's gap in HSE06. The tests and other runs of ours that the methods' notes cite mostly used earlier builds of the programs."], "on r²SCAN": ["Aligned by the mean electrostatic potential, HSE06's valence-band top lies 0.49 eV below r²SCAN's, and its conduction-band bottom 0.11 eV above r²SCAN's, whose gap is 0.08 eV with the supercell's settings. Unless it is said below, a deep level stays put while those edges move, so its depth changes by that edge's shift.", "With r²SCAN, VASP also relaxed the states that are stable or nearly so in a larger supercell, of 140 atoms whose images lie 13.6 Å apart, and corrected them likewise. That changed their energies by −0.21 eV at +3, −0.12 eV at +2 and −0.06 eV at +1. In that cell they and the perfect crystal were last relaxed with four k-points in place of one, which by itself changed their energies by up to 0.01 eV. The results include those changes, while the structures are the first cell's. Any other charge takes the change of the nearest one that was repeated. Counting from the valence-band top, the first cell alone gave (+2/+1) not settled; (+1/0) not settled. A still larger cell might move the formation energy by up to as much again, either way.", "The level (+2/+1) isn't given: a further electron may well be held like the one before it, but this method can't show how deeply. It isn't known whether the defect can turn negative.", "At a charge of +3, with four unpaired electrons and 69% of the atoms' spin on one Co, it has 3 N at 1.90 Å. At a charge of +2, with three unpaired electrons and 78% of the atoms' spin on one Co, it has 3 N at 1.87 to 2.02 Å.", "By these energies the crystal can't form from N₂ at 1000 K and 1 bar (−1.03 eV for N), so the growth that needs the least of that gas is taken, whether or not it is the best. From its element at 0 K, whatever else that would form, it costs 0.07 eV less.", "Where Co has a partly filled d or f shell, its levels are less sure, since r²SCAN misplaces such a shell. That near the valence-band top, and at so high a charge, (+3/+2) may not lie in the gap at all, given the error of the correction for the cell's size.", "These further numbers aren't settled. A state at a charge of 0 isn't counted, since some of the charge is in a band. If it is counted, then by r²SCAN's own states, at +3, +2, +1, 0 and −1, (+2/+1) lies 0.30 eV inside the conduction band, and (+1/0) lies 1.15 eV inside the conduction band. A carrier in a wide orbital is counted from its band edge there, and moves with it from r²SCAN to HSE06. The energy of so spread an electron depends on the cell. At its one k-point, the perfect crystal's lowest empty level lies 1.29 eV above the conduction-band bottom.", "Whether a charge more negative than +1 is stable isn't known, since that turns on an energy that this method can't give.", "These numbers aren't settled, and are only for information. With the Fermi level at the valence-band top, the formation energy came out at 1.06 eV or less at a charge of +1 and 1.74 eV or less at 0. A bound isn't a run's energy, but that of the next charge with a weakly bound carrier added.", "No formation energy is given at a charge of −1, where the spin that lay lowest in PBEsol had some of its charge in a band, so that the one that was kept may be an excited state.", "The size correction reaches 1.7 eV in the first supercell, so the energy at a charge of +3 is less sure. The level (+3/+2) lies inside r²SCAN's own valence band, and would leave the gap if it moved with that edge to HSE06's.", "The chemical potentials rest on energies at 0 K in r²SCAN, by our DFT code, of the elements, the host and any competing phases, each relaxed within its symmetry and searched for lower magnetic states in small cells. Those phases were picked from lists of known and predicted crystals by earlier calculations and learned potentials' estimates, so one may have been missed. Unmeasured cells that seem to be only the host with a little of the guest weren't counted."], "on HSE06": ["Our DFT code then relaxed the perfect cell and six of the defect's structures in HSE06, on the same lattice. The perfect cell's atoms hardly moved. The valence-band top and the gap of 0.68 eV are HSE06's by our DFT code for the crystal's own cell, whose atoms were relaxed likewise, but on a k-mesh and with its symmetry kept. That hardly changed the gap.", "At each structure's end our DFT code searched for a lower electronic state, with the net spin free. The atoms were held in that search, so it can miss a state that is lower only once they have moved. For the states that count it found none more than 0.03 eV lower.", "At a charge of +2 the defect was also relaxed from the structure and spin that it has in DD-RSH-CAM, which gave no clearly lower state that it holds tightly.", "With r²SCAN, VASP also relaxed the states that are stable or nearly so in a larger supercell, of 140 atoms whose images lie 13.6 Å apart, and corrected them likewise. That changed their energies by −0.21 eV at +3, −0.12 eV at +2 and −0.06 eV at +1. In that cell they and the perfect crystal were last relaxed with four k-points in place of one, which by itself changed their energies by up to 0.01 eV. HSE06 wasn't run in that cell, and its energies at those charges are given the same changes. Any other charge takes the change of the nearest one that was repeated.", "As the Fermi level rises through the gap, the defect's charge seems to go from +2 to +1, then 0. (+2/+1) isn't settled: at a charge of +1, a further electron may well be held like the one before it, but this method can't show by how much. (+1/0) isn't settled: at a charge of +1, a further electron may well be held like the one before it, but this method can't show by how much. It isn't known whether the defect can turn negative.", "Counting from the valence-band top, the study from r²SCAN's energies, in the same gap, has (+3/+2) at 0.05 eV; (+2/+1) not settled; (+1/0) not settled. Not all of that study's levels are settled.", "At a charge of +2, with three unpaired electrons and 78% of the atoms' spin on one Co, it has 3 N at 1.88 to 2.02 Å.", "In HSE06 some of the charge is in a band at a charge of −1, so that state is left out.", "The defect's own relaxation in HSE06 gained 0.02 eV at +3, 0.02 eV at +2 and 0.04 eV at +1.", "Where Co has a partly filled d or f shell, its levels are less sure, since its starting structures and spins come from semilocal functionals, and a hybrid too can misplace such a shell.", "These further numbers aren't settled. By HSE06's own states, at +3, +2, +1 and −1, (+2/+1) lies 0.33 eV inside the conduction band."], "on DD-RSH-CAM": ["Our DFT code then relaxed the perfect cell and seven of the defect's structures in DD-RSH-CAM, on the same lattice. The perfect cell's atoms hardly moved. The valence-band top and the gap of 0.68 eV are DD-RSH-CAM's by our DFT code for the crystal's own cell, whose atoms were relaxed likewise, but on a k-mesh and with its symmetry kept. That hardly changed the gap. DD-RSH-CAM's share of exact exchange falls from 100% at short range to 14% at long range, which is the inverse of the crystal's electronic permittivity, and is half way between at 0.4 Å.", "At each structure's end our DFT code searched for a lower electronic state, with the net spin free. The atoms were held in that search, so it can miss a state that is lower only once they have moved. For the states that count it found none more than 0.03 eV lower.", "At a charge of +2 the defect was also relaxed from the structure and spin that it has in HSE06, which gave no clearly lower state that it holds tightly. At a charge of +1 the defect was also relaxed from the structure and spin that it has in HSE06, which gave no clearly lower state that it holds tightly.", "With r²SCAN, VASP also relaxed the states that are stable or nearly so in a larger supercell, of 140 atoms whose images lie 13.6 Å apart, and corrected them likewise. That changed their energies by −0.21 eV at +3, −0.12 eV at +2 and −0.06 eV at +1. In that cell they and the perfect crystal were last relaxed with four k-points in place of one, which by itself changed their energies by up to 0.01 eV. DD-RSH-CAM wasn't run in that cell, and its energies at those charges are given the same changes. Any other charge takes the change of the nearest one that was repeated.", "As the Fermi level rises through the gap, the defect's charge seems to go from +2 to +1, then 0. (+2/+1) isn't settled: at a charge of +1, a further electron may well be held like the one before it, but this method can't show by how much. (+1/0) isn't settled: at a charge of +1, a further electron may well be held like the one before it, but this method can't show by how much. It isn't known whether the defect can turn negative.", "Counting from the valence-band top, the study from r²SCAN's energies, in HSE06's gap of 0.7 eV, has (+3/+2) at 0.05 eV; (+2/+1) not settled; (+1/0) not settled. That puts (+3/+2) 0.62 eV below HSE06's conduction-band bottom. Not all of that study's levels are settled.", "At a charge of +2, with three unpaired electrons and 90% of the atoms' spin on one Co, it has 3 N at 2.08 Å.", "In DD-RSH-CAM some of the charge is in a band at a charge of +1 and −1, so those are left out.", "The defect's own relaxation in DD-RSH-CAM gained 0.03 eV at +3 and 0.36 eV at +2.", "Where Co has a partly filled d or f shell, its levels are less sure, since its starting structures and spins come from semilocal functionals, and a hybrid too can misplace such a shell.", "These further numbers aren't settled. A state at a charge of +1 isn't counted, since some of the charge is in a band. If it is counted, then by DD-RSH-CAM's own states, at +3, +2, +1 and −1, (+2/+1) lies 0.83 eV inside the conduction band. The energy of so spread an electron depends on the cell. At its one k-point, the perfect crystal's lowest empty level lies 1.47 eV above the conduction-band bottom, and the electron gains up to 0.24 eV by exchange with itself."]}, "run_times": ["HSE06 single point, with a search for lower states, in our DFT code (72 atoms): 301 s on 8 vCPUs (AMD EPYC).", "HSE06 relaxation, with a search for lower states, in our DFT code, 7 runs (72 to 73 atoms): 306 to 5,823 s each on 8 vCPUs (AMD EPYC, Intel Xeon).", "HSE06 band edges of the host in our DFT code (4 atoms): 7 s on 16 vCPUs (AMD EPYC).", "HSE06 relaxation of the host's own cell in our DFT code (4 atoms): 11 s on 8 vCPUs (AMD EPYC).", "DD-RSH-CAM single point, with a search for lower states, in our DFT code (72 atoms): 409 s on 8 vCPUs (AMD EPYC).", "DD-RSH-CAM relaxation, with a search for lower states, in our DFT code, 8 runs (72 to 73 atoms): 298 to 10,673 s each on 8 vCPUs (AMD EPYC, Intel Xeon).", "DD-RSH-CAM band edges of the host in our DFT code, 2 runs (4 atoms): 10 to 19 s each on 16 vCPUs (AMD EPYC, Intel Xeon).", "DD-RSH-CAM relaxation of the host's own cell in our DFT code (4 atoms): 12 s on 8 vCPUs (AMD EPYC).", "HSE06 single point of a reference in our DFT code (2 atoms): 349 s on 8 vCPUs (AMD EPYC).", "r²SCAN single point, with a search for lower states, in our DFT code, 3 runs (72 to 73 atoms): 78 to 316 s each on 8 vCPUs (AMD EPYC, Intel Xeon).", "r²SCAN single point of a reference in our DFT code (2 atoms): 28 s on 8 vCPUs (AMD EPYC)."]}